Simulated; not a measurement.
{"formula": "CaLa2Ga2", "space_group": "P4/mbm", "property": "plasma frequency and Fermi velocity", "method": {"name": "r²SCAN", "program": "The DFT code and BoltzTraP2 26.3.1", "known_error": "In our tests on 28 metals, its plasma frequencies missed the measured ones by 13% in the median and were mostly too high, most of all in the magnets Fe and FeSn, at 1.7 and 2.6 times the measured."}, "notes": ["BoltzTraP2 interpolated the bands from 190 irreducible k-points. The sums over the Fermi surface are at 300 K, without spin–orbit coupling. The plasma frequency is Drude's, unscreened. All electrons are taken to have one mean free path λ, which isn't calculated. Correlations that make electrons heavier are left out.", "These are the figures of the magnetic order that is given, and can change much with that order.", "The remaining notes are on the crystal's structure and ground state.", "r²SCAN can give a metal moments that are too large, or that the real one lacks, and can choose the wrong order."], "caution": "The crystal's structure or ground state is in some doubt; see the notes after the results.", "structure": {"cell": {"a": 8.153, "c": 4.476}, "sites": [["Ca", "2a", 0, 0, 0], ["La", "4h", 0.1725, 0.6725, 0.5], ["Ga", "4g", 0.3845, 0.8845, 0]], "relaxed_in": "r²SCAN", "starting_structure": "a calculated one from the Alexandria database"}, "values": {"plasma_frequency_eV": 2.05, "rms_fermi_velocity_1e5_m_per_s": 2.38, "resistivity_times_mean_free_path_1e-16_ohm_m2": 29.6, "lowest_plasma_frequency_eV": 1.74, "highest_plasma_frequency_eV": 2.55, "resistivity_times_mean_free_path_along_best_axis_1e-16_ohm_m2": 19.9, "resistivity_times_mean_free_path_along_worst_axis_1e-16_ohm_m2": 39.2, "spin_polarisation_of_current_percent": 7}, "ground_state": {"method": "r²SCAN", "program": "dft", "energy_above_hull_meV_per_atom": 41, "magnetic_order": "ferromagnetic", "kind_of_order_is_decided_in_this_method": false}, "notes_on_the_results": {"notes": ["The plasma frequency is 1.74 eV in the ab plane and 2.55 along c, with a root mean square of 2.05.", "The resistivity times λ is 39.2 × 10⁻¹⁶ Ω m² in the ab plane and 19.9 along c, with a harmonic mean of 29.6.", "The mean plasma frequency is 1.50 eV for the majority spin and 1.40 eV for the minority spin, which add in squares. In these sums the two spins have 0.39 and 0.45 states per eV and atom, with root-mean-square velocities of 2.54 and 2.23 × 10⁵ m/s. With one relaxation time, the current's spin polarisation is 7%, in favour of the majority spin.", "The remaining notes are on the crystal's structure and ground state.", "The magnetic order is undecided, since a rougher run with opposed spins, which are slight within the atomic spheres, ended near or below parallel spins and wasn't followed up."]}, "run_times": {"this_property": ["r²SCAN single point with band energies, 5 runs (10 atoms, 300 k-points, spin-polarised): from 17 s (bands at 36 k-points) to 41 s (bands at 320 k-points) on 16 vCPUs (AMD EPYC), summing to 2.7 min.", "BoltzTraP2, band interpolation and Boltzmann transport, 3 runs (10 atoms, 15 bands): from 3 s (36 irreducible k-points) to 4 s (190 irreducible k-points) on 4 vCPUs (Intel Xeon), summing to 10 s.", "Together these used 43 vCPU-minutes."]}}